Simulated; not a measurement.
{"formula": "CuInHfTe2Se", "space_group": "Cmcm", "property": "relaxed structure and formation energy", "method": {"name": "r²SCAN+rVV10", "program": "dft"}, "notes": ["A learned potential took the relaxation's first steps, and DFT finished it. No distortion of lower symmetry was looked for, except any that an order of spins or orbitals brings, so the crystal may be unstable against one.", "The values with spin–orbit coupling rest on a further run, with no atom moved. All the others leave it out.", "The hull is built from a list of measured and predicted phases of these elements, in the same method. Most of those were relaxed by a learned potential and then loosely by DFT, which in a few left the potential's cell as it was.", "In our tests the cohesive energies of 22 transition metals missed by 0.4 eV per atom on average, and a compound carries its elements' errors in proportion.", "Our list of phases has no other structure of this formula, so none was compared.", "Its two gaps alone don't show whether spin–orbit coupling has inverted the bands.", "r²SCAN+rVV10 puts Cu's and Ag's filled d levels too high, so such a compound's gap is typically 0.6 to 1.1 eV too narrow, and can close."], "caution": "Some of these results are doubtful; see the notes after them.", "structure": {"cell": {"a": 3.976, "b": 14.861, "c": 10.218}, "sites": [["Cu", "4c", 0, 0.4693, 0.25], ["In", "4c", 0, 0.7329, 0.25], ["Hf", "4a", 0, 0, 0], ["Te", "8f", 0, 0.363, 0.0514], ["Se", "4c", 0, 0.0638, 0.25]], "relaxed_in": "r²SCAN+rVV10", "before_relaxation": {"source": "a calculated one from the Open Quantum Materials Database", "space_group": "Cmcm", "cell": {"a": 3.99, "b": 15.05, "c": 10.245}, "sites": [["Cu", "4c", 0, 0.4695, 0.25], ["In", "4c", 0, 0.7374, 0.25], ["Hf", "4a", 0, 0, 0], ["Te", "8f", 0, 0.363, 0.05], ["Se", "4c", 0, 0.0646, 0.25]]}}, "values": {"formation_energy_eV_per_atom": -0.691, "energy_above_hull_meV_per_atom": 87, "cohesive_energy_eV_per_atom": 4.22, "band_gap_eV": 0.18, "gap_is_direct": true, "least_direct_gap_eV": 0.18, "density_g_per_cm3": 7.6, "volume_Å3_per_atom": 25.16, "magnetic_order": "none", "formation_energy_with_spin_orbit_eV_per_atom": -0.683, "band_gap_with_spin_orbit_eV": 0.12, "least_direct_gap_with_spin_orbit_eV": 0.12, "dimensions_of_bonding": 3, "is_polar": false, "nearest_neighbours_Å": {"Cu–Se": 2.43, "Cu–Te": 2.57, "Hf–Se": 2.72, "In–Se": 3.2}, "neighbours": {"Cu": "2 Se at 2.43 Å, 2 Te at 2.57 Å and 4 Hf at 3.27 Å [CuSe₂Te₂ tetrahedron, angles 104 to 111°]", "In": "2 Se at 3.20 Å and 6 Te (2 at 3.39 and 4 at 3.44 Å)", "Hf": "2 Se at 2.72 Å, 4 Te at 2.89 Å and 4 Cu at 3.27 Å [HfSe₂Te₄ octahedron, angles 86 to 94°]", "Te": "1 Cu at 2.57 Å, 2 Hf at 2.89 Å and 3 In (1 at 3.39 and 2 at 3.44 Å)", "Se": "2 Cu at 2.43 Å (110° apart), 2 Hf at 2.72 Å and 2 In at 3.20 Å"}, "shortest_distances_of_other_pairs_Å": {"Cu–In": 3.92, "Cu–Cu": 3.98, "In–In": 3.98, "Hf–Hf": 3.98}, "lowest_mixture_of_other_formulas": [{"formula": "InTe", "space_group": "R3m", "share_of_atoms": 0.333, "formation_energy_eV_per_atom": -0.439, "structure_is_by_analogy": true}, {"formula": "HfSe2", "space_group": "P-3m1", "share_of_atoms": 0.25, "formation_energy_eV_per_atom": -1.545, "structure_is_from": "the Materials Project"}, {"formula": "HfTe2", "space_group": "P-3m1", "share_of_atoms": 0.25, "formation_energy_eV_per_atom": -0.981, "structure_is_from": "the Materials Project"}, {"formula": "Cu", "share_of_atoms": 0.167}], "energy_above_that_mixture_meV_per_atom": 87}, "notes_on_the_results": {"notes": ["With a gap as narrow as this crystal's, r²SCAN+rVV10 can put the wrong valley lowest, as it does in Ge.", "Through its 2 Te and 2 Se, Cu shares edges with 3 In and 4 Hf, and corners with 2 Cu (Cu–Se–Cu 110°) and 4 In. Through its 6 Te and 2 Se, In shares faces with 2 In, edges with 3 Cu, 4 In and 6 Hf, and corners with 4 Cu and 4 Hf. Through its 4 Te and 2 Se, Hf shares edges with 4 Cu, 6 In and 2 Hf, and corners with 4 In and 2 Hf (Hf–Se–Hf 139°).", "The formation energy is relative to fcc Cu, fcc In, hcp Hf, trigonal Te and trigonal Se.", "No moments survive from a start with parallel spins.", "The band gap is direct, at Γ."], "on_the_method": {"known_error": "On compounds with a large volume per atom in our tests, it missed measured formation enthalpies by 0.06 eV per atom and volumes by 1.7% on average. Its competing phases and elements may have used any of our builds. Put on one zero, their energies agreed within 0.13 meV per atom in nine of ten, but about one magnetic run in fifty ended in another state."}}, "run_times": {"relaxation_and_ground_state": ["The learned potential PET-MAD, first guess at the structure, which DFT may not use (12 atoms): 14 s on 4 vCPUs (AMD EPYC).", "r²SCAN+rVV10 single point, 5 runs (12 atoms): from 13 s (40 k-points, light settings) to 29 s (160 k-points) on 4 vCPUs (AMD EPYC), summing to 1.8 min.", "r²SCAN+rVV10 relaxation, 2 runs (12 atoms): 16 s (144 k-points, 3 steps) and 17 s (81 k-points, 8 steps) on 16 vCPUs (AMD EPYC).", "r²SCAN+rVV10 single point with band energies (12 atoms, 96 k-points, bands at 99 k-points): 20 s on 16 vCPUs (AMD EPYC).", "r²SCAN+rVV10 single point with band energies (12 atoms, 96 k-points, bands at 18 k-points): 23 s on 4 vCPUs (AMD EPYC).", "r²SCAN+rVV10+SOC single point with band energies, 2 runs (12 atoms, 40 k-points): 21 s (bands at 10 k-points) and 27 s (with a search for the band edges over many further k-points) on 16 vCPUs (AMD EPYC).", "Together these used 37 vCPU-minutes."]}}